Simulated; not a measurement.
{"material": "amorphous Si₅₁N₄₉ at 2.488 g/cm³", "family": "covalent amorphous films", "design": {"base": "Si", "second": "N", "second_percent": 49, "third": null, "third_percent": 0, "fourth": null, "fourth_percent": 0, "packing": 86}, "nominal_atomic_percent": {"N": 49.0, "Si": 51.0}, "method": "One cell of this glass, which learned potentials quenched from the melt and DFT then relaxed. One cell's values scatter about the glass's. Springs hindered gas molecules from forming while it was hot, and where there is Si they also hinder any O from bonding to C or H. The density is an input. So fast a quench leaves far more dangling bonds than a real film has, and the composition may really crystallise or unmix. VASP then calculated the cells in r²SCAN+rVV10 at one k-point, without spin. A cell counts as relaxed if no force is over 0.15 eV/Å. A learned potential proposes how the ions follow a strain or a field, and directions in which it slides are pinned. That can leave one cell's modulus a fifth too high. The moduli are Voigt's averages, an upper bound. Neighbours are counted within 0.4 Å of the sum of their covalent radii but not across four-membered rings, and their means are over the atoms other than hydrogen. The mean bond length averages each kind of bond's median, and leaves out bonds to hydrogen. The formation energy is from the elements' crystals and molecules, whose runs had their own cutoff and k-meshes, with no correction. The electrons' responses are plain r²SCAN's. The spectrum is of independent electrons on a finer mesh, with the empty bands raised by HSE06's shift. The index is at 633 nm, from ε∞ in a finite field, with that spectrum's dispersion. A defect's absorption can pull a cell's index below √ε∞.", "check_against_measurements": {"summary": "Against measurements on deposited films, at their measured densities, this method's mean error, and its root-mean-square error in a change, were: Young's modulus 15% high and 31% (9 cases, and 4 with no value); index 31% high and 76% (10 cases, and 7 with no value); dielectric constant κ 4% low and 23% (13 cases, and 1 with no value). Over amorphous materials of all sorts, they were 1% high and 2% for 50 bond lengths, and 1% high and 13% for 53 coordination numbers. The index did no better than predicting no change. No formation energy or thermal conductivity was compared.", "properties": {"Young's modulus": {"bar": "missed, with an error in a change of 31%, against a bar of 22% and 143% for predicting no change", "least_change_taken_as_resolved": "37%"}, "dielectric constant κ": {"bar": "missed, with an error in a change of 23%, against a bar of 15% and 40% for predicting no change", "least_change_taken_as_resolved": "27%"}, "mean bond length": {"bar": "missed, with an error in a change of 2.7% among films, against a bar of 2% and 22% for predicting no change", "least_change_taken_as_resolved": "4%"}, "mean coordination number": {"bar": "missed, with an error in a change of 13% (15% among films), against a bar of 10% and 69% for predicting no change", "least_change_taken_as_resolved": "17%"}}, "failed": {"refractive index": "an error in a change of 76%, against a bar of 3.5% and 18% for predicting no change"}}, "atoms_in_the_cell": {"N": 48, "Si": 50}, "density_g_per_cm3": 2.488, "youngs_modulus_gpa": 165.594, "mean_coordination": 3.408, "mean_bond_length_angstrom": 1.834, "formation_energy_ev_per_atom": -0.783, "pressure_gpa": -1.9, "bulk_modulus_gpa": 102.646, "shear_modulus_gpa": 67.253, "hse06_gap_between_levels_at_gamma_ev": 0.66, "failures": ["It gave no response to a field. Its ε∞ was very uneven or far too large, as a level in the gap can make it, and is left out."], "structure_from_the_learned_potential": {"cubic_cell_side_angstrom": 11.149, "positions_angstrom": {"N": [[6.522, 11.009, 6.818], [4.691, 6.49, 10.78], [7.077, 9.616, 1.948], [2.485, 5.517, 9.362], [4.837, 6.272, 5.047], [1.562, 10.125, 4.253], [7.169, 6.936, 1.016], [1.656, 0.91, 0.023], [1.845, 2.887, 5.202], [1.868, 0.695, 6.351], [3.559, 8.306, 9.151], [4.621, 6.112, 2.314], [10.017, 9.831, 4.306], [9.94, 6.627, 7.385], [4.016, 10.354, 5.606], [8.424, 4.523, 4.393], [3.48, 8.275, 3.758], [2.332, 9.745, 1.619], [0.155, 0.403, 2.369], [1.853, 9.165, 6.96], [11.145, 4.925, 5.432], [10.736, 2.051, 6.849], [4.176, 3.895, 0.679], [0.117, 2.03, 9.587], [9.637, 7.056, 4.663], [9.264, 2.84, 2.378], [7.046, 6.896, 3.423], [0.229, 2.81, 1.209], [4.172, 10.581, 8.372], [5.97, 4.132, 6.136], [4.469, 1.767, 6.564], [7.334, 6.468, 6.326], [2.032, 5.805, 1.005], [0.412, 4.393, 8.052], [1.129, 10.335, 9.017], [8.846, 4.148, 7.035], [7.225, 6.626, 9.456], [2.319, 2.796, 8.021], [6.109, 8.763, 5.111], [10.775, 5.276, 2.724], [0.643, 7.811, 2.916], [2.25, 5.654, 3.814], [8.484, 8.947, 6.488], [2.865, 4.995, 6.484], [4.916, 6.03, 7.966], [6.682, 4.183, 2.149], [6.044, 9.072, 10.504], [6.077, 8.515, 7.837]], "Si": [[4.701, 9.443, 4.328], [5.519, 3.15, 1.251], [7.814, 8.062, 2.288], [9.977, 5.397, 4.251], [9.092, 2.431, 7.367], [0.41, 0.292, 10.08], [10.396, 5.01, 6.998], [1.248, 2.648, 11.013], [3.822, 6.603, 9.298], [8.9, 6.767, 9.968], [2.658, 9.609, 8.45], [7.847, 3.358, 3.181], [8.969, 7.358, 6.202], [2.791, 2.114, 6.506], [9.443, 2.444, 9.733], [9.586, 10.193, 5.992], [4.562, 5.33, 6.438], [9.974, 4.798, 10.62], [9.211, 0.357, 10.95], [4.79, 0.079, 6.886], [6.339, 5.906, 2.215], [2.308, 10.305, 5.756], [10.094, 8.254, 3.467], [10.273, 4.058, 1.619], [0.251, 9.508, 7.686], [7.846, 0.864, 6.16], [1.362, 5.069, 10.685], [5.938, 10.735, 2.756], [7.624, 4.686, 5.953], [2.148, 4.546, 8.002], [6.436, 6.854, 7.964], [3.843, 5.531, 0.896], [5.059, 9.228, 9.053], [1.716, 4.629, 5.133], [6.232, 7.309, 10.791], [10.725, 7.526, 8.75], [6.862, 10.329, 0.33], [5.779, 2.482, 5.759], [0.596, 2.671, 8.082], [1.533, 11.118, 1.412], [1.133, 6.162, 2.523], [5.219, 0.81, 0.891], [0.604, 1.593, 5.504], [6.316, 7.112, 4.908], [10.203, 1.551, 1.62], [2.012, 8.955, 3.062], [6.814, 9.349, 6.568], [6.882, 1.42, 4.062], [0.114, 10.991, 3.971], [3.753, 6.561, 3.738]]}}, "structure_relaxed_by_dft": {"cubic_cell_side_angstrom": 11.149, "positions_angstrom": {"N": [[6.529, 11.004, 6.821], [4.678, 6.486, 10.793], [7.071, 9.598, 1.968], [2.5, 5.507, 9.361], [4.822, 6.282, 5.082], [1.563, 10.121, 4.254], [7.021, 6.921, 1.1], [1.64, 0.917, 0.0], [1.857, 2.883, 5.209], [1.867, 0.686, 6.339], [3.583, 8.295, 9.145], [4.576, 6.076, 2.367], [10.023, 9.813, 4.262], [10.032, 6.632, 7.244], [4.014, 10.358, 5.61], [8.426, 4.498, 4.397], [3.477, 8.28, 3.759], [2.324, 9.757, 1.616], [0.169, 0.432, 2.359], [1.877, 9.147, 6.965], [11.142, 4.873, 5.409], [10.729, 2.061, 6.823], [4.201, 3.908, 0.67], [0.098, 2.018, 9.574], [9.632, 7.035, 4.599], [9.228, 2.861, 2.323], [7.044, 6.874, 3.469], [0.171, 2.817, 1.133], [4.186, 10.571, 8.372], [5.973, 4.125, 6.128], [4.483, 1.762, 6.558], [7.347, 6.464, 6.345], [2.047, 5.789, 1.017], [0.414, 4.391, 8.044], [1.129, 10.305, 9.016], [8.853, 4.141, 7.029], [7.288, 6.685, 9.524], [2.314, 2.786, 8.019], [6.097, 8.757, 5.123], [10.788, 5.244, 2.706], [0.643, 7.807, 2.889], [2.232, 5.663, 3.836], [8.494, 8.944, 6.437], [2.87, 4.993, 6.495], [4.959, 6.028, 7.995], [6.63, 4.158, 2.205], [6.035, 9.083, 10.534], [6.111, 8.512, 7.858]], "Si": [[4.701, 9.447, 4.336], [5.502, 3.13, 1.266], [7.791, 8.012, 2.27], [9.99, 5.368, 4.226], [9.086, 2.423, 7.379], [0.403, 0.279, 10.06], [10.406, 4.999, 6.977], [1.229, 2.65, 10.97], [3.837, 6.592, 9.302], [8.958, 7.077, 10.222], [2.677, 9.599, 8.459], [7.843, 3.349, 3.187], [8.994, 7.357, 6.15], [2.801, 2.104, 6.513], [9.427, 2.479, 9.753], [9.632, 10.194, 5.98], [4.572, 5.337, 6.471], [9.98, 5.003, 10.61], [9.193, 0.344, 10.927], [4.802, 0.074, 6.89], [6.285, 5.886, 2.284], [2.309, 10.288, 5.762], [10.088, 8.235, 3.414], [10.233, 4.092, 1.538], [0.278, 9.412, 7.705], [7.839, 0.862, 6.142], [1.353, 5.095, 10.69], [5.929, 10.721, 2.757], [7.63, 4.683, 5.959], [2.149, 4.536, 8.006], [6.505, 6.849, 8.028], [3.847, 5.54, 0.909], [5.085, 9.229, 9.068], [1.713, 4.622, 5.137], [6.226, 7.297, 10.816], [10.633, 7.455, 8.704], [6.882, 10.321, 0.346], [5.757, 2.484, 5.698], [0.59, 2.666, 8.072], [1.55, 11.142, 1.401], [1.129, 6.146, 2.518], [5.183, 0.794, 0.876], [0.611, 1.581, 5.505], [6.313, 7.104, 4.942], [10.194, 1.567, 1.6], [2.008, 8.956, 3.055], [6.825, 9.339, 6.571], [6.88, 1.393, 4.044], [0.117, 10.988, 3.964], [3.735, 6.562, 3.776]]}}, "run_times": ["melt and quenches on learned NEPs in LAMMPS, and an anneal on PET-MAD-S 1.6, 6 runs (98 to 102 atoms): 2,853 to 3,122 s each on 4 vCPUs (Intel Xeon).", "r²SCAN+rVV10 relaxation in VASP, 6 runs (98 to 102 atoms): 451 to 1,208 s each on 16 vCPUs (AMD EPYC, Intel Xeon).", "r²SCAN response to a field in VASP, 4 runs (98 to 102 atoms): 1,047 to 1,929 s each on 16 vCPUs (AMD EPYC, Intel Xeon).", "r²SCAN response to a field in VASP (again, by damped steps, as the Born charges had missed their sum rule), 4 runs (98 to 102 atoms): 3,651 to 7,440 s each on 16 vCPUs (AMD EPYC, Intel Xeon).", "r²SCAN+rVV10 force constants in VASP, 4 runs (98 to 102 atoms): 629 to 1,520 s each on 16 vCPUs (AMD EPYC).", "r²SCAN+rVV10 elastic constants in VASP, 6 runs (98 to 102 atoms): 781 to 1,291 s each on 16 vCPUs (AMD EPYC, Intel Xeon).", "HSE06 levels in VASP, 4 runs (98 to 102 atoms): 107 to 195 s each on 16 vCPUs (AMD EPYC).", "r²SCAN optical spectrum in VASP, 4 runs (98 to 102 atoms): 475 to 552 s each on 16 vCPUs (AMD EPYC)."]}